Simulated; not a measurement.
{"title": "On Mo(110) with an adatom, one Mo atom takes 4 CO", "sort": "ligands on a metal's adatom", "process": "A model of a step in thermal atomic layer etching. Materials and reagents are varied systematically, so this pair needn't be a known or workable etch.", "surface": "Mo(110) with an adatom. The reacting atom is the added Mo. It starts with 4 Mo as neighbours.", "notation": "Each energy is that of its equation's right side less the left, so it's negative where energy is released. What isn't in square brackets is a gas.", "series": [{"series": "On metals with an adatom, a metal atom takes 4 CO", "what_changes": "the surface", "here": "Mo(110) with an adatom"}, {"series": "On a body-centred cubic metal's (110) face with an adatom, a metal atom takes 4 CO", "what_changes": "the metal", "here": "Mo"}, {"series": "On Mo(110) with an adatom, one Mo atom takes one CO after another", "what_changes": "their number", "here": 4}], "method": {"slab": "The slab was cut from the crystal at r²SCAN+rVV10's lattice, with 3 atomic layers, of which the lowest is held at the bulk's places. One further atom sits where the crystal would go on. For this record DFT relaxed all but the 25 held atoms of the slab's 76 (Mo₇₆), in a periodic cell of 15.72 by 13.61 Å at 55° (1.75 nm²) that is 25 Å high.", "dft": "Plane-wave PAW DFT in our DFT code, with a cutoff of 570 eV (around which the plane waves fade out), a 3×3 mesh of k-points centred on Γ, Gaussian smearing of 0.1 eV and a dipole correction. Each gas is one molecule in a box, at the same cutoff. Structures were converged on r²SCAN+rVV10's own forces, to 0.03 eV/Å unless a doubt says otherwise, by our optimiser, in which a learned potential only chooses the next point. Each energy is then a single point with a search for lower electronic states, magnetic ones included. The values in rev-vdW-DF2 and RPBE are such single points on r²SCAN+rVV10's structures, and not those methods' own minima or saddles. RPBE has no dispersion term, so can put a state that dispersion binds, as it does a large adsorbed molecule, far too high.", "search": "Each changed surface was searched with the potential PET-MAD-S 1.6, learned from r²SCAN without spin, with D3(BJ) added, in 144 relaxations from random starts, short hot dynamics and ligands placed anew. The lowest forms were then annealed and ranked again by a second learned potential, for further starts. Only forms in which every ligand is whole and bonded to the reacting atom, and no other metal atom has moved by over 1.6 Å, were counted. Each ligand also had to be no more than 0.3 Å further from the adatom than from the terrace, unless DFT left it with a short bond to the adatom. More starts were then made from these states' forms and their relatives' (with other ligands, or more or fewer, on this slab or a like one), and most were first relaxed and ranked with a second learned potential. Such a start led DFT to the given form of [the surface with 4 CO on its Mo atom]. This record's counts and times leave out that ranking, and the starts that weren't kept. Molecules' shapes and spins were searched with the learned potential OrbMol-v2. DFT relaxed the lowest one or few of each, and its own lowest is given. A lower form may exist.", "crystal": "The bulk crystal is Mo in the space group Im-3m, relaxed in r²SCAN+rVV10, with a 21×21×21 mesh of k-points."}, "known_errors": ["This sort of step hasn't been checked against measurements on surfaces.", "A search with twice the effort and another seed led DFT to a form of one of the changed surfaces over 0.1 eV lower in 11 of 46 repeated cases (by up to 1.33 eV). Those repeats were made without any deeper search. On halides, slabs with 1.5 to 2.1 times the atoms changed 12 cases' energies by 0.076 eV on average (2.1% of their mean size), and by at most 0.22. VASP, on the same structures and where it found the same total moments, changed 26 cases' energies by 0.035 eV on average (1.3% of their mean size), and by at most 0.18. A finer k-mesh changed 24 cases' energies by 0.007 eV on average (0.2% of their mean size), and by at most 0.08.", "Molecules and crystals passed our check of the changes between like cases, against measured or tabulated enthalpies, which include the vibrations that these energies lack. r²SCAN+rVV10's mean errors, with their shares of the enthalpies' mean size, were 0.17 eV (5%) for 19 sublimations of halides, 0.10 eV (9%) for 13 gaseous dimers and adducts, 0.31 eV (33%) for 9 gas reactions that each exchange two to four F for Cl (half of it from InF₃ alone) and 0.33 eV (35%) for 4 reactions that form gaseous acetylacetonates. In the first two groups its values mostly lie above the enthalpies. On r²SCAN+rVV10's structures the four shares were 4, 8, 50 and 52% in HSE06-D3(BJ); 11, 10, 39 and 46% in rev-vdW-DF2; 43, 42, 41 and 53% in RPBE; 4, 5, 35 and 24% in ωB97M-V.", "No carbonyl was checked against measurements, and these methods may all bind CO far too strongly. The hybrids bind two CO to gaseous CoCl₂, NiCl₂ and CuCl 24 to 59% more weakly than r²SCAN+rVV10 does.", "Energies are electronic ones, extrapolated to no smearing, with no zero-point, thermal or entropy terms and no spin–orbit coupling. They hold for this slab and coverage, and the slab's size wasn't varied for this case.", "These are differences between minima. No barrier was calculated, nor any decomposition of the ligands, and each gas is the one written molecule, though some would condense or form larger ones."], "values": [{"quantity": "energy to take up the last ligand", "definition": "[the surface with 3 CO on its Mo atom] + CO → [the surface with 4 CO on its Mo atom]", "eV": {"r²SCAN+rVV10": -2.3, "rev-vdW-DF2": -2.15, "RPBE": -1.47}, "agreement": "The 2 methods with dispersion agree on the sign, and span 0.15 eV, or 7% of r²SCAN+rVV10's value. RPBE, without dispersion, has the same sign as r²SCAN+rVV10."}, {"quantity": "energy for the atom to leave with its ligands", "definition": "[the surface with 4 CO on its Mo atom] → [the surface without its Mo atom] + Mo(CO)₄", "eV": {"r²SCAN+rVV10": 7.44, "rev-vdW-DF2": 6.8, "RPBE": 4.24}, "agreement": "The 2 methods with dispersion agree on the sign, and span 0.64 eV, or 9% of r²SCAN+rVV10's value. RPBE, without dispersion, has the same sign as r²SCAN+rVV10."}, {"quantity": "energy of the whole removal from this site", "definition": "[the starting surface] + 4 CO → [the surface without its Mo atom] + Mo(CO)₄", "eV": {"r²SCAN+rVV10": -2.54, "rev-vdW-DF2": -2.39, "RPBE": -2.33}, "agreement": "The 2 methods with dispersion agree on the sign, and span 0.15 eV, or 6% of r²SCAN+rVV10's value. RPBE, without dispersion, has the same sign as r²SCAN+rVV10."}, {"quantity": "energy of the whole removal from the bulk crystal", "definition": "[one Mo atom's share of the bulk crystal] + 4 CO → Mo(CO)₄", "eV": {"r²SCAN+rVV10": -1.61, "rev-vdW-DF2": -1.51, "RPBE": -1.56}, "agreement": "The 2 methods with dispersion agree on the sign, and span 0.10 eV, or 6% of r²SCAN+rVV10's value. RPBE, without dispersion, has the same sign as r²SCAN+rVV10."}], "notes": ["In the search for the surface with 3 CO on its Mo atom, the learned potential met a form 0.35 eV below its own lowest, in which a ligand lay over 0.3 Å nearer to a terrace atom than to the reacting one, and which DFT didn't calculate. That form was passed over, so the state may be metastable.", "With 3 CO, a ligand lies over 0.3 Å nearer to a terrace atom than to the adatom, but still has a bond to both.", "In the surface with 3 CO on its Mo atom one CO has a Bader charge of -1.4, so the surface has reduced it, and it's no longer a plain neutral donor.", "With 3 CO, a CO is bound side-on, by its O too.", "With 4 CO, a ligand lies over 0.3 Å nearer to a terrace atom than to the adatom, but still has a bond to both.", "In the surface with 4 CO on its Mo atom one CO has a Bader charge of -1.3, so the surface has reduced it, and it's no longer a plain neutral donor.", "With 4 CO, a CO is bound side-on, by its O too."], "states": {"about": "All of these are r²SCAN+rVV10's, unless a key names another method. An atom's number is its place in the cell, and a bonded neighbour is any atom within about 1.3 times the sum of the covalent radii. Where a molecule has no bound empty level, its LUMO is a state of its box. A d band's centre is taken from 10 eV below the Fermi level to 5 eV above. The dipole is the whole cell's, and is positive where its positive end is on top. Numbers differ from state to state. Positions are those of the reacting atom, its ligands and their bonded neighbours, or of the atoms around a vacancy, with the vacuum along +z.", "each": [{"state": "the starting surface", "formula": "Mo₇₆", "bonded_neighbours_Å": {"Mo76": "Mo63 2.39, Mo64 2.39, Mo68 2.76, Mo59 2.76"}, "bonds_that_tie_it_to_the_surface_Å": {"Mo76": [2.39, 2.39, 2.76, 2.76]}, "bader_charges_e": {"Mo76": -0.08}, "work_function_eV": 4.55, "d_band_centres_from_the_fermi_level_eV": {"Mo76": -0.06}, "dipole_e_Å": 0.25, "positions_Å": "Mo59 11.00 2.27 10.39; Mo63 9.42 4.45 10.30; Mo64 12.59 4.45 10.30; Mo68 11.00 6.63 10.39; Mo76 11.00 4.45 12.09"}, {"state": "the surface with 3 CO on its Mo atom", "formula": "Mo₇₆C₃O₃", "other_starts_relaxed_by_dft_lie_higher_by_eV": [0.06, 0.07, 0.11, 0.29], "bonded_neighbours_Å": {"Mo76": "C81 2.07, C79 2.13, C77 2.46, O78 2.10, Mo64 2.56, Mo63 2.56, Mo59 2.91, Mo68 3.03"}, "bonds_that_tie_it_to_the_surface_Å": {"Mo76": [2.56, 2.56, 2.91, 3.03]}, "ligands'_bonds_to_metal_atoms_Å": ["CO: C77–Mo59 2.59, C77–Mo60 2.02, C77–Mo64 2.34, C77–Mo76 2.46, O78–Mo76 2.10", "CO: C79–Mo58 2.27, C79–Mo59 2.09, C79–Mo63 2.29, C79–Mo76 2.13, O80–Mo58 2.10", "CO: C81–Mo63 2.24, C81–Mo67 2.48, C81–Mo68 2.13, C81–Mo76 2.07, O82–Mo67 2.14"], "rise_from_its_starting_place_Å": 0.19, "bader_charges_e": {"Mo76": 0.98, "C77": 0.13, "C79": -0.09, "C81": -0.23, "sum over the ligands": -3.65}, "work_function_eV": 4.8, "d_band_centres_from_the_fermi_level_eV": {"Mo76": -0.5}, "dipole_e_Å": -0.01}, {"state": "the surface with 4 CO on its Mo atom", "formula": "Mo₇₆C₄O₄", "other_starts_relaxed_by_dft_lie_higher_by_eV": [0.82, 0.88, 0.89, 0.92, 0.92], "bonded_neighbours_Å": {"Mo76": "C83 2.09, C79 2.13, C77 2.45, C81 2.49, O78 2.16, O82 2.17, Mo64 2.60, Mo63 2.61, Mo68 2.93, Mo59 3.00"}, "bonds_that_tie_it_to_the_surface_Å": {"Mo76": [2.6, 2.61, 2.93, 3.0]}, "ligands'_bonds_to_metal_atoms_Å": ["CO: C77–Mo59 2.21, C77–Mo60 2.15, C77–Mo64 2.40, C77–Mo76 2.45, O78–Mo76 2.16", "CO: C79–Mo63 2.18, C79–Mo67 2.32, C79–Mo68 2.18, C79–Mo76 2.13, O80–Mo67 2.13", "CO: C81–Mo58 2.15, C81–Mo59 2.20, C81–Mo63 2.39, C81–Mo76 2.49, O82–Mo76 2.17", "CO: C83–Mo64 2.24, C83–Mo68 2.32, C83–Mo69 2.30, C83–Mo76 2.09, O84–Mo69 2.10"], "rise_from_its_starting_place_Å": 0.19, "bader_charges_e": {"Mo76": 1.25, "C77": 0.09, "C79": -0.21, "C81": 0.1, "C83": 0.0, "sum over the ligands": -4.61}, "work_function_eV": 5.0, "d_band_centres_from_the_fermi_level_eV": {"Mo76": -0.5}, "dipole_e_Å": -0.22, "positions_Å": "Mo58 7.88 2.22 10.38; Mo59 11.00 2.21 10.31; Mo60 14.12 2.24 10.37; Mo63 9.37 4.43 10.26; Mo64 12.60 4.43 10.21; Mo67 7.87 6.63 10.38; Mo68 11.06 6.67 10.35; Mo69 14.12 6.66 10.47; Mo72 9.43 8.91 10.39; Mo76 11.02 4.47 12.28; C77 12.57 2.63 11.80; O78 12.42 2.99 13.00; C79 9.59 5.97 11.79; O80 9.07 7.18 12.06; C81 9.44 2.61 11.81; O82 9.63 2.96 13.00; C83 12.55 5.85 11.94; O84 13.52 6.50 12.47"}, {"state": "CO", "formula": "CO", "bader_charges_e": {"C1": 1.21}}, {"state": "the surface without its Mo atom", "formula": "Mo₇₅", "work_function_eV": 4.85, "dipole_e_Å": 0.0}, {"state": "Mo(CO)₄", "formula": "MoC₄O₄", "other_starts_relaxed_by_dft_lie_higher_by_eV": [0.0, 1.19], "bonded_neighbours_Å": {"Mo1": "C6 1.91, C2 1.91, C4 2.04, C8 2.04"}, "bader_charges_e": {"Mo1": 1.26, "C2": 0.86, "C4": 0.87, "C6": 0.86, "C8": 0.88}, "homo_lumo_gap_eV": {"r²SCAN+rVV10": 2.44}, "positions_Å": "Mo1 6.95 8.97 8.93; C2 7.64 8.59 7.19; O3 8.08 8.37 6.14; C4 7.66 7.15 9.52; O5 8.15 6.16 9.79; C6 8.67 9.69 9.35; O7 9.72 10.12 9.58; C8 6.44 10.82 8.24; O9 6.26 11.86 7.80"}]}, "run_times": ["r²SCAN+rVV10 relaxation in our DFT code, with the learned potential PET-MAD choosing the steps, 13 runs (76 to 84 atoms): 819 to 10,462 s each on 32 vCPUs (AMD EPYC, AMD EPYC 9755, Intel Xeon).", "r²SCAN+rVV10 single point in our DFT code, with a search for lower electronic states, 12 runs (76 to 84 atoms): 599 to 2,305 s each on 32 vCPUs (AMD EPYC, AMD EPYC 9755, Intel Xeon).", "rev-vdW-DF2 single point in our DFT code, with a search for lower electronic states, 2 runs (75 to 76 atoms): 564 to 715 s each on 16 vCPUs (AMD EPYC).", "RPBE single point in our DFT code, with a search for lower electronic states, 2 runs (75 to 76 atoms): 452 to 505 s each on 16 vCPUs (AMD EPYC, Intel Xeon).", "search for low forms with the learned potential PET-MAD and D3(BJ), 5 runs (75 to 84 atoms): 804 to 1,546 s each on 16 vCPUs (AMD EPYC).", "anneals by molecular dynamics, and relaxations with a learned potential, and not DFT, 3 runs (75 to 84 atoms): 107 to 150 s each on one shared H100.", "rev-vdW-DF2 single point in our DFT code, with a search for lower electronic states, 2 runs (82 to 84 atoms): 226 to 674 s each on 32 vCPUs (AMD EPYC, AMD EPYC 9755).", "RPBE single point in our DFT code, with a search for lower electronic states, 2 runs (82 to 84 atoms): 230 to 470 s each on 32 vCPUs (AMD EPYC, AMD EPYC 9755).", "search for a molecule's low forms with the learned potential OrbMol-v2, 2 runs (3 to 9 atoms): 7 to 52 s each on 8 vCPUs (AMD EPYC, Intel Xeon).", "r²SCAN+rVV10 relaxation of a molecule in our DFT code, with the learned potential OrbMol-v2 choosing the steps, 4 runs (2 to 9 atoms): 11 to 589 s each on 16 vCPUs (AMD EPYC).", "r²SCAN+rVV10 single point of a molecule in our DFT code, with a search for lower electronic states, 2 runs (2 to 9 atoms): 36 to 152 s each on 8 vCPUs (AMD EPYC).", "rev-vdW-DF2 single point of a molecule in our DFT code, with a search for lower electronic states, 2 runs (2 to 9 atoms): 18 to 60 s each on 8 vCPUs (AMD EPYC).", "RPBE single point of a molecule in our DFT code, with a search for lower electronic states, 2 runs (2 to 9 atoms): 11 to 35 s each on 8 vCPUs (AMD EPYC).", "r²SCAN+rVV10 relaxation in our DFT code, with the learned potential PET-MAD choosing the steps (75 atoms): 216 s on 16 vCPUs (AMD EPYC).", "r²SCAN+rVV10 single point in our DFT code, with a search for lower electronic states (75 atoms): 1,522 s on 16 vCPUs (Intel Xeon).", "r²SCAN+rVV10 single point of a molecule in our DFT code, with a search for lower electronic states, 2 runs (9 atoms): 120 to 244 s each on 16 vCPUs (AMD EPYC).", "r²SCAN+rVV10 single point of the bulk crystal in our DFT code, with a search for lower electronic states (1 atoms): 14 s on 16 vCPUs (AMD EPYC).", "rev-vdW-DF2 single point of the bulk crystal in our DFT code, with a search for lower electronic states (1 atoms): 10 s on 16 vCPUs (AMD EPYC).", "RPBE single point of the bulk crystal in our DFT code, with a search for lower electronic states (1 atoms): 9 s on 16 vCPUs (AMD EPYC)."]}